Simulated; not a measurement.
{"formula": "C28H24CoN6O8", "space_group": "P-1", "property": "refractive index and optical absorption", "method": {"name": "r²SCAN+rVV10 by independent particles, moved to HSE06's gap, without excitons, local fields, phonons or spin–orbit coupling", "program": "dft", "known_error": "We have no test on magnets, and in our tests on 54 other crystals with direct gaps over 1.2 eV, it missed the refractive index measured below the gap by 3% on average."}, "notes": ["The onsets share the error of HSE06's gap. In our tests on 44 magnetic insulators of 3d metals, HSE06 missed the measured gap, mostly an edge of absorption, by 0.7 eV on average, and was usually too wide.", "Coordinates of k are in the reciprocal axes of the conventional cell.", "The remaining notes are on the crystal's structure and ground state.", "Without a U, the gap in r²SCAN+rVV10 of a compound with moments on an open d shell can be several times too narrow.", "r²SCAN+rVV10 can choose the wrong magnetic order, or give one to a crystal that really has none."], "caution": "Some of these results are doubtful; see the notes after them.", "values": {"refractive_index_at_long_wavelengths": 1.71, "electronic_permittivity": 2.92, "refractive_index_at_589_nm": 1.75, "refractive_index_at_589_nm_by_polarisation": {"at 33° from c": 1.62, "at 39° from b": 1.68, "at 31° from a": 1.92}, "birefringence_at_long_wavelengths": 0.273, "birefringence_at_589_nm": 0.302, "abbe_number": 25, "onset_of_direct_absorption_at_1_per_μm_eV": 3.6, "onset_above_band_gap_eV": 0.09, "onset_of_direct_absorption_at_10_per_μm_eV": 5.57, "direct_absorption_at_589_nm_per_μm": 0, "efficiency_of_an_ideal_solar_cell_0.5_μm_thick_by_direct_absorption_percent": 1.0}, "structure": {"cell": {"a": 7.674, "b": 9.751, "c": 9.748, "alpha": 76.75, "beta": 82.24, "gamma": 71.5}, "sites": [["N", "2i", 0.0036, 0.2155, 0.9138], ["N", "2i", 0.3518, 0.5596, 0.8558], ["N", "2i", 0.4337, 0.6892, 0.3699], ["H", "2i", 0.0311, 0.6088, 0.7531], ["H", "2i", 0.0651, 0.8025, 0.4935], ["H", "2i", 0.1279, 0.276, 0.6394], ["H", "2i", 0.2381, 0.4666, 0.2811], ["H", "2i", 0.2457, 0.722, 0.1769], ["H", "2i", 0.2562, 0.1721, 0.9928], ["H", "2i", 0.2396, 0.8893, 0.834], ["H", "2i", 0.2599, 0.6405, 0.7938], ["H", "2i", 0.3652, 0.8409, 0.9628], ["H", "2i", 0.4011, 0.0542, 0.2214], ["H", "2i", 0.4465, 0.5905, 0.8963], ["H", "2i", 0.4069, 0.8627, 0.6474], ["Co", "1a", 0, 0, 0], ["C", "2i", 0.025, 0.4981, 0.7987], ["C", "2i", 0.0346, 0.09, 0.2658], ["C", "2i", 0.0793, 0.1834, 0.4737], ["C", "2i", 0.126, 0.5429, 0.2205], ["C", "2i", 0.1321, 0.6851, 0.1613], ["C", "2i", 0.1491, 0.2551, 0.9321], ["C", "2i", 0.1559, 0.1228, 0.3545], ["C", "2i", 0.1662, 0.3952, 0.8768], ["C", "2i", 0.1861, 0.2284, 0.5476], ["C", "2i", 0.3301, 0.4278, 0.9122], ["C", "2i", 0.3416, 0.104, 0.312], ["C", "2i", 0.3705, 0.2148, 0.501], ["C", "2i", 0.4489, 0.1508, 0.3839], ["C", "2i", 0.4789, 0.2669, 0.5728], ["O", "2i", 0.1097, 0.0039, 0.1816], ["O", "2i", 0.1357, 0.844, 0.722], ["O", "2i", 0.2731, 0.9242, 0.9125], ["O", "2i", 0.438, 0.334, 0.9963]], "relaxed_in": "r²SCAN+rVV10", "starting_structure": "a measured one from the Crystallography Open Database"}, "ground_state": {"method": "r²SCAN+rVV10", "program": "dft", "energy_above_hull_meV_per_atom": 199, "magnetic_order": "ferromagnetic", "kind_of_order_is_decided_in_this_method": false}, "notes_on_the_results": {"notes": ["Every transition is moved up by 1.80 eV, which makes the least direct gap 3.52 eV, as in HSE06. That is also its band gap, to within 0.02 eV.", "The transition across r²SCAN+rVV10's least direct gap, at the zone-boundary point k = (0, 0, 0.5), is forbidden or nearly so: its Kane energy 2|p|²/m is under 0.01 eV. The first transition at that point whose mean Kane energy is 1 eV or more lies 2.17 eV higher.", "Some polarisation reaches 1 per μm at 3.54 eV, and at 5.34 eV all of them do, a spread of 1.80 eV. The first polarisation lies at 38° from b and the last at 42° from c, 81° apart. In between, the strongest absorption falls back to 0.33 per μm, at 4.98 eV.", "Up to 11 eV, the mean ε₂, smoothed by 0.1 eV, has 6 peaks, of which the lowest in energy and the most prominent are 0.47 at 3.8 eV, 4.4 at 6.2 eV, 1.5 at 9.0 eV and 2.2 at 10.1 eV.", "The shift exceeds the gap that it corrects, so the strength of the absorption near the edge is uncertain. Where that absorption is strong, the index is uncertain too, even at long wavelengths. In a magnet one shift for all transitions is crude, and those within an ion's own shell, which colour many such crystals, are missing.", "The remaining notes are on the crystal's structure and ground state.", "Its volume ends 7% smaller than in the measured structure from which it began. The calculation leaves out thermal and zero-point expansion.", "The magnetic order is undecided, since the lowest states are too close to rank with confidence. The spins lie 7.7 Å or more apart and hardly couple, so they would be paramagnetic at all but the lowest temperatures.", "With one of its ions in another spin state, the crystal lies about as low, and the real one may be in that state."]}, "run_times": {"this_property": ["HSE06 single point with band energies (67 atoms, 12 k-points, bands at 6 k-points, spin-polarised): 2.4 min on 32 vCPUs (Intel Xeon).", "r²SCAN+rVV10 single point with independent-particle optics (67 atoms, 64 k-points, 284 bands, k·p interpolation between the k-points, spin-polarised): 10 min on 16 vCPUs (Intel Xeon).", "r²SCAN+rVV10 single point with independent-particle optics (67 atoms, 64 k-points, 1 k-point for the optics, 92 empty bands, spin-polarised): 5.4 min on 16 vCPUs (Intel Xeon).", "Together these used 5.4 vCPU-hours."]}}